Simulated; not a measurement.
{"formula": "Na4MgIn3", "space_group": "P-4m2", "property": "electric field gradients and quadrupole couplings", "method": {"name": "r²SCAN", "program": "dft", "known_error": "In our tests on 74 crystals, 83 quadrupole couplings of various elements lay typically 10% from the measured ones, and within 25% four times in five, though small ones can be far off."}, "notes": ["The gradients are for atoms at rest. Vzz is the tensor's principal value of largest size. A coupling is the size of eQVzz/h, for the isotope's tabulated quadrupole moment Q (Stone, IAEA, INDC(NDS)-0833, 2021). A site's number counts its element's sites in the structure's order.", "Spin–orbit coupling is left out, which can move the gradients at and beside In. In our tests it moved some heavy elements' by next to nothing, and Bi's in Bi₂Se₃ by over half."], "structure": {"cell": {"a": 5.164, "c": 7.462}, "sites": [["Na", "1a", 0, 0, 0], ["Na", "1c", 0.5, 0.5, 0.5], ["Na", "2g", 0, 0.5, 0.2572], ["Mg", "1b", 0.5, 0.5, 0], ["In", "1d", 0, 0, 0.5], ["In", "2g", 0, 0.5, 0.752]], "relaxed_in": "r²SCAN", "starting_structure": "a calculated one from the Open Quantum Materials Database"}, "values": {"sites": {"Na1": {"Vzz_1e21_V_per_m2": 0.25, "asymmetry": 0.0, "isotope": "23Na", "quadrupole_coupling_size_MHz": 0.63, "highest_NQR_line_MHz": 0.315}, "Na2": {"Vzz_1e21_V_per_m2": -0.27, "asymmetry": 0.0, "isotope": "23Na", "quadrupole_coupling_size_MHz": 0.674, "highest_NQR_line_MHz": 0.337}, "Na3": {"Vzz_1e21_V_per_m2": -0.18, "asymmetry": 0.14, "isotope": "23Na", "quadrupole_coupling_size_MHz": 0.441, "highest_NQR_line_MHz": 0.221}, "Mg": {"Vzz_1e21_V_per_m2": -0.36, "asymmetry": 0.0, "isotope": "25Mg", "quadrupole_coupling_size_MHz": 1.75, "highest_NQR_line_MHz": 0.524}, "In1": {"Vzz_1e21_V_per_m2": 1.25, "asymmetry": 0.0, "Vzz_axis": "along c", "isotope": "115In", "quadrupole_coupling_size_MHz": 23.4, "highest_NQR_line_MHz": 3.89}, "In2": {"Vzz_1e21_V_per_m2": 3.76, "asymmetry": 0.65, "Vzz_axis": "at right angles to c", "isotope": "115In", "quadrupole_coupling_size_MHz": 70.2, "highest_NQR_line_MHz": 11.3}}}, "ground_state": {"method": "r²SCAN", "program": "dft", "energy_above_hull_meV_per_atom": 5, "magnetic_order": "none"}, "notes_on_the_results": {"notes": ["By Löwdin's projections, In1's p orbital along the axis of Vzz holds 0.79 electrons, and the two across it 0.81 each on average; In2's p orbital along the axis of Vzz holds 0.83 electrons, and the two across it 1.06 each on average. These counts move charge from anions to cations, so they compare only between sites with like neighbours, and to about 0.03 electron. In our tests such counts followed large changes of a gradient, but not always those of about 10%.", "At Na1, Na2, Na3 and Mg, a coarser mesh of k-points may change the gradient by up to a quarter, or by 0.04 × 10²¹ V/m² where it is small."]}, "run_times": {"this_property": ["r²SCAN single point with electric field gradients (8 atoms, 1,936 k-points): 17 s on 16 vCPUs (Intel Xeon).", "r²SCAN single point with electric field gradients (8 atoms, 972 k-points): 33 s on 4 vCPUs (Intel Xeon).", "r²SCAN single point (8 atoms, 490 k-points): 28 s on 4 vCPUs (Intel Xeon).", "Together these used 8.6 vCPU-minutes."]}}